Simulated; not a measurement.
{"formula": "SrFeRuAs2", "space_group": "I-4m2", "property": "magnetic ordering temperature, exchange couplings and magnons", "method": {"name": "r²SCAN linear response, with a classical Monte Carlo", "program": "The DFT code and UppASD 6.0.2"}, "notes": ["The spins are turned slightly, with all the electrons free to relax, and the energy is mapped on E = −Σ J e·e over pairs of unit vectors, so a positive J favours parallel spins.", "The Curie–Weiss temperature is much rougher than an ordering temperature, and can have the wrong sign where couplings compete.", "A coupling's neighbours are the number of such pairs that an atom of its first site has, on average.", "The remaining notes are on the crystal's structure and ground state.", "r²SCAN puts the magnetic metals Cr, Fe and Co too low in energy beside many of their compounds, so one that has been made can seem unstable, most of all where that element is among its competing phases.", "r²SCAN can give a metal moments that are too large, or that the real one lacks, and can choose the wrong order."], "caution": "Some of these results are doubtful; see the notes after them.", "structure": {"cell": {"a": 3.999, "c": 12.346}, "sites": [["Sr", "2a", 0, 0, 0], ["Fe", "2c", 0, 0.5, 0.25], ["Ru", "2d", 0, 0.5, 0.75], ["As", "4e", 0, 0, 0.3612]], "relaxed_in": "r²SCAN", "starting_structure": "a calculated one from the Open Quantum Materials Database"}, "values": {"neel_temperature_K": 573, "mean_field_temperature_K": 1170, "curie_weiss_temperature_K": -843, "model_keeps_the_order": true, "magnon_bandwidth_meV": 285, "fastest_magnon_speed_km_per_s": 110, "mean_spins_with_what_they_induce_μB": {"Fe": 2.65}, "chief_couplings": [{"pair": "Fe–Fe", "distance_Å": 4.0, "neighbours": 4, "spins": "opposed", "J_meV": -65.4}, {"pair": "Fe–Fe", "distance_Å": 5.66, "neighbours": 4, "spins": "parallel", "J_meV": 11.9}, {"pair": "Fe–Fe", "distance_Å": 8.0, "neighbours": 4, "spins": "parallel", "J_meV": -2.1}, {"pair": "Fe–Fe", "distance_Å": 8.84, "neighbours": 8, "spins": "opposed", "J_meV": 0.9}, {"pair": "Fe–Fe", "distance_Å": 8.84, "neighbours": 8, "spins": "parallel", "J_meV": 0.4}]}, "ground_state": {"method": "r²SCAN", "program": "dft", "energy_above_hull_meV_per_atom": 59, "magnetic_order": "antiferromagnetic"}, "notes_on_the_results": {"notes": ["In this calculation it is a metal.", "All of one atom's couplings add up to: Fe +305 meV. In such a sum each counts as positive where it favours this order. The model fades them out between 12 and 24 Å, and each sum is of the faded ones, though the chief couplings are given whole. In the model, parallel spins lie 261 meV per spin above this order, with the structure held.", "In the model this order is stable against every small turn, so no spiral, canting or other order lies lower.", "In one direction its order has next to no stiffness, since its layers or chains are hardly coupled or since couplings cancel, and a lone layer or chain of such spins never quite orders. So the Monte Carlo's figure is only an estimate: the temperature at which the order spreads across the finite sample that was simulated, or across one of its layers. Whether and where the real crystal orders would depend on its anisotropy and on quantum fluctuations, which are left out.", "The magnons are from linear spin-wave theory without anisotropy. The long waves' speed in the slowest direction couldn't be settled. The higher magnons would be broadened by the electrons' spin flips.", "The response is on a k-mesh of 648 points, with a smearing of 0.1 eV.", "A metal's distant couplings converge slowly. In our test on 142 metals of up to 16 atoms, by the force theorem, a k-mesh 1.5 times as fine, with the couplings faded out by 36 Å, changed the mean-field temperature by a median 1%. It changed those stiffnesses and magnon speeds that we would give as values by a median 3%, and one in ten by over 14%, and it reversed the order's stability against small turns in 9 of the metals."]}, "run_times": {"this_property": ["r²SCAN single point (10 atoms, 96 k-points, spin-polarised, light settings): 29 s on 4 vCPUs (Intel Xeon).", "r²SCAN single point with exchange couplings (10 atoms, 648 k-points, spin-polarised): 5.8 min on 16 vCPUs (Intel Xeon).", "UppASD, classical Heisenberg Monte Carlo temperature scan with the model's ground state and spin waves (2 spins and 618 couplings per cell, supercells of some thousands of spins): 6.8 min on 2 vCPUs (AMD EPYC).", "Together these used 1.8 vCPU-hours."]}}